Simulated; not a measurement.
{"material": "amorphous Ge₂₉Sb₂₄Se₃₇Te₁₀", "family": "infrared chalcogenide glasses", "design": {"base": "Se", "second": "Ge", "second_percent": 29, "third": "Te", "third_percent": 10, "fourth": "Sb", "fourth_percent": 24}, "nominal_atomic_percent": {"Ge": 29.0, "Sb": 24.0, "Se": 37.0, "Te": 10.0}, "method": "One cell of this glass, which learned potentials quenched from the melt and DFT then relaxed. One cell's values scatter about the glass's. The melts were cooled under a load, which was chosen to bring six trial glasses near their measured densities. So fast a quench leaves more disorder than a real glass has, and the composition may really crystallise or unmix. VASP then calculated the cells in r²SCAN+rVV10 at one k-point, without spin. A cell counts as relaxed if no force is over 0.15 eV/Å. A learned potential proposes how the ions follow a strain or a field, and directions in which it slides are pinned. That can leave one cell's modulus a fifth too high. The moduli are Voigt's averages, an upper bound. Neighbours are counted within 0.4 Å of the sum of their covalent radii but not across four-membered rings, and their means are over the atoms. The mean bond length averages each kind of bond's median. The formation energy is from the elements' crystals and molecules, whose runs had their own cutoff and k-meshes, with no correction. The electrons' responses are plain r²SCAN's. The spectrum is of independent electrons on a finer mesh, with the empty bands raised by HSE06's shift. Tauc's line is fitted where α is 100,000 to 400,000 per cm. The index is at 1550 nm, from that spectrum alone. The index leaves out the defects' absorption, below the Tauc gap or under 0.25 eV in r²SCAN. A nearly gapless cell's index can be a fifth from the others'.", "check_against_measurements": {"summary": "Against measurements on chalcogenide films and glasses, this method's mean error, and its root-mean-square error in a change, were: density 3% low and 4% (32 cases, and 1 with no value); Young's modulus 14% low and 20% (32 cases); index 7% high and 11% (18 cases); dielectric constant κ 4% high and 24% (8 cases, and 2 with no value); Tauc gap 22% low and 29% (27 cases). Over amorphous materials of all sorts, they were 1% high and 2% for 50 bond lengths, and 1% high and 13% for 53 coordination numbers. Between like materials the Tauc gap did no better than predicting no change. There were too few cases to judge dielectric constant κ. No formation energy or thermal conductivity was compared.", "properties": {"density": {"bar": "met", "least_change_taken_as_resolved": "10%"}, "Young's modulus": {"bar": "missed, with an error in a change of 20%, against a bar of 13% and 44% for predicting no change", "least_change_taken_as_resolved": "22%"}, "refractive index": {"bar": "missed, with an error in a change of 11%, against a bar of 3.5% and 22% for predicting no change", "least_change_taken_as_resolved": "13%"}, "mean bond length": {"bar": "missed, with an error in a change of 2.7% among films, against a bar of 2% and 22% for predicting no change", "least_change_taken_as_resolved": "4%"}, "mean coordination number": {"bar": "missed, with an error in a change of 13% (15% among films), against a bar of 10% and 69% for predicting no change", "least_change_taken_as_resolved": "17%"}}, "failed": {"Tauc gap, between like materials": "an error in a change of 29%, against a bar of 9% and 24% for predicting no change"}}, "atoms_in_the_cell": {"Ge": 29, "Sb": 24, "Se": 37, "Te": 10}, "density_g_per_cm3": 5.17, "youngs_modulus_gpa": 21.068, "mean_coordination": 2.82, "mean_bond_length_angstrom": 2.609, "formation_energy_ev_per_atom": -0.072, "static_dielectric_constant": 27.496, "refractive_index": 3.966, "tauc_gap_ev": 0.816, "bulk_modulus_gpa": 19.094, "shear_modulus_gpa": 8.004, "electronic_dielectric_constant": 13.029, "hse06_gap_between_levels_at_gamma_ev": 0.816, "failures": [], "structure_from_the_learned_potential": {"cubic_cell_side_angstrom": 14.274, "positions_angstrom": {"Ge": [[6.397, 2.666, 3.543], [6.925, 10.432, 5.635], [12.721, 12.862, 4.398], [3.812, 8.688, 8.704], [1.702, 0.167, 6.093], [12.593, 0.835, 12.934], [5.349, 3.352, 6.879], [7.669, 5.838, 4.535], [3.27, 7.261, 1.678], [8.349, 14.025, 5.144], [14.012, 1.532, 7.038], [8.703, 1.006, 8.891], [3.015, 10.832, 1.752], [3.239, 3.756, 2.059], [7.382, 13.264, 12.385], [11.026, 11.109, 5.412], [7.4, 0.969, 10.961], [1.594, 3.48, 11.553], [3.281, 5.359, 9.181], [8.167, 11.672, 2.439], [10.011, 6.248, 3.102], [3.177, 14.17, 2.652], [9.51, 13.398, 13.61], [6.768, 6.508, 7.656], [0.763, 8.382, 11.632], [6.64, 7.399, 11.238], [3.692, 12.754, 7.693], [9.177, 4.508, 10.477], [1.138, 1.2, 10.66]], "Sb": [[10.375, 11.149, 0.384], [14.231, 3.883, 13.648], [12.044, 9.822, 12.661], [4.291, 10.732, 12.229], [1.791, 3.622, 4.33], [12.878, 10.522, 8.883], [0.941, 9.8, 5.429], [10.481, 10.729, 10.465], [3.365, 11.01, 4.396], [6.605, 0.604, 7.33], [10.435, 5.89, 13.912], [9.58, 8.029, 11.027], [13.17, 6.544, 13.051], [12.171, 4.025, 4.61], [10.789, 13.608, 8.321], [5.451, 10.554, 0.595], [11.914, 6.325, 10.434], [7.064, 10.862, 11.295], [5.052, 1.908, 9.871], [9.876, 0.998, 1.253], [8.439, 9.393, 13.476], [5.95, 7.853, 1.436], [5.563, 1.98, 14.188], [13.808, 7.376, 2.615]], "Se": [[2.633, 5.34, 0.379], [9.233, 12.187, 6.753], [0.983, 5.146, 10.027], [0.503, 14.26, 12.599], [8.854, 6.59, 6.624], [0.152, 10.739, 12.071], [12.303, 3.031, 12.108], [10.95, 13.875, 11.75], [13.982, 4.028, 2.766], [12.075, 6.673, 4.606], [5.554, 4.438, 2.194], [13.736, 8.093, 9.423], [9.712, 3.124, 8.564], [12.474, 0.624, 0.991], [0.185, 12.356, 6.207], [5.292, 5.703, 5.978], [6.549, 12.568, 4.26], [5.132, 9.124, 4.413], [2.55, 10.664, 8.412], [13.539, 0.788, 9.259], [3.97, 3.473, 11.877], [9.989, 13.333, 3.041], [1.127, 0.961, 3.789], [6.723, 0.876, 2.038], [10.418, 7.864, 1.311], [10.694, 4.33, 1.707], [6.714, 5.268, 9.783], [2.527, 7.143, 7.563], [13.609, 9.914, 3.353], [6.166, 8.763, 8.201], [5.358, 13.687, 13.589], [4.552, 2.069, 4.891], [11.706, 9.351, 6.872], [1.804, 12.74, 1.166], [3.054, 3.309, 7.779], [3.003, 1.705, 0.812], [8.25, 3.386, 4.76]], "Te": [[6.572, 6.036, 13.537], [8.356, 2.82, 12.501], [3.3, 13.978, 10.223], [3.769, 8.034, 11.309], [11.687, 0.73, 5.928], [13.712, 4.156, 6.965], [6.189, 12.325, 8.536], [2.008, 6.951, 4.052], [9.238, 9.705, 4.005], [1.682, 8.936, 0.501]]}}, "structure_relaxed_by_dft": {"cubic_cell_side_angstrom": 14.363, "positions_angstrom": {"Ge": [[6.419, 2.681, 3.567], [6.96, 10.484, 5.656], [12.737, 12.906, 4.401], [3.769, 8.668, 8.843], [1.785, 0.079, 5.959], [12.652, 0.915, 12.983], [5.338, 3.331, 6.955], [7.698, 5.89, 4.561], [3.198, 7.302, 1.654], [8.277, 14.162, 5.269], [14.19, 1.421, 7.037], [8.725, 0.982, 8.917], [2.982, 10.898, 1.747], [3.22, 3.773, 2.038], [7.431, 13.357, 12.407], [11.066, 11.235, 5.494], [7.411, 1.006, 10.984], [1.64, 3.519, 11.643], [3.363, 5.299, 9.122], [8.299, 11.845, 2.425], [10.121, 6.285, 3.265], [3.199, 14.261, 2.594], [9.573, 13.468, 13.63], [6.776, 6.502, 7.738], [0.737, 8.487, 11.629], [6.668, 7.406, 11.307], [3.533, 12.761, 7.858], [9.322, 4.509, 10.468], [1.161, 1.242, 10.718]], "Sb": [[10.504, 11.252, 0.355], [14.307, 3.894, 13.718], [12.299, 10.036, 12.773], [4.406, 10.745, 12.314], [1.801, 3.536, 4.34], [13.026, 10.731, 8.951], [0.948, 9.867, 5.453], [10.689, 10.921, 10.619], [3.359, 11.116, 4.388], [6.541, 0.454, 7.423], [10.574, 5.925, 14.141], [9.68, 8.259, 10.907], [13.308, 6.582, 13.225], [12.283, 4.124, 4.79], [10.854, 13.718, 8.343], [5.441, 10.556, 0.654], [12.0, 6.467, 10.594], [7.208, 10.88, 11.386], [5.073, 1.964, 9.796], [9.878, 1.001, 1.173], [8.644, 9.405, 13.496], [5.881, 7.835, 1.47], [5.58, 1.955, 14.238], [13.923, 7.363, 2.722]], "Se": [[2.646, 5.359, 0.339], [9.265, 12.298, 6.853], [1.136, 5.29, 10.182], [0.482, 0.077, 12.701], [8.854, 6.687, 6.663], [0.267, 10.937, 11.96], [12.374, 3.109, 12.16], [11.005, 14.054, 11.78], [14.036, 4.081, 2.875], [12.234, 6.774, 4.784], [5.521, 4.447, 2.236], [13.759, 8.223, 9.429], [9.711, 3.104, 8.531], [12.496, 0.709, 0.95], [0.19, 12.418, 6.173], [5.293, 5.691, 6.047], [6.599, 12.599, 4.272], [5.114, 9.223, 4.422], [2.461, 10.628, 8.564], [13.746, 0.608, 9.264], [4.014, 3.458, 11.959], [10.044, 13.53, 3.072], [1.105, 0.983, 3.654], [6.713, 0.884, 2.051], [10.562, 7.901, 1.486], [10.773, 4.371, 1.818], [6.826, 5.256, 9.875], [2.464, 7.156, 7.665], [13.65, 9.915, 3.418], [6.118, 8.753, 8.27], [5.413, 13.738, 13.649], [4.614, 2.008, 4.95], [11.773, 9.512, 6.975], [1.783, 12.82, 1.136], [2.979, 3.207, 7.783], [3.048, 1.718, 0.744], [8.297, 3.411, 4.745]], "Te": [[6.561, 6.085, 13.682], [8.412, 2.906, 12.471], [3.346, 14.111, 10.367], [3.845, 8.032, 11.478], [11.799, 0.692, 5.962], [13.917, 4.074, 7.061], [6.066, 12.235, 8.498], [2.096, 6.991, 4.077], [9.355, 9.843, 4.007], [1.577, 9.012, 0.554]]}}, "run_times": ["melt and quench on a learned NEP in LAMMPS, and an anneal on PET-MAD-S 1.6, 6 runs (100 atoms): 885 to 1,285 s each on 4 vCPUs (AMD EPYC).", "r²SCAN+rVV10 relaxation in VASP, 6 runs (100 atoms): 468 to 1,373 s each on 16 vCPUs (AMD EPYC, Intel Xeon).", "r²SCAN response to a field in VASP, 3 runs (100 atoms): 2,079 to 4,504 s each on 16 vCPUs (AMD EPYC, Intel Xeon).", "r²SCAN+rVV10 force constants in VASP, 3 runs (100 atoms): 511 to 601 s each on 16 vCPUs (AMD EPYC, Intel Xeon).", "r²SCAN+rVV10 elastic constants in VASP, 6 runs (100 atoms): 945 to 1,595 s each on 16 vCPUs (AMD EPYC, Intel Xeon).", "HSE06 levels in VASP, 4 runs (100 atoms): 144 to 282 s each on 16 vCPUs (AMD EPYC).", "r²SCAN optical spectrum in VASP, 4 runs (100 atoms): 590 to 811 s each on 16 vCPUs (AMD EPYC).", "r²SCAN response to a field in VASP, with no result: 8,765 s on 16 vCPUs (AMD EPYC)."]}